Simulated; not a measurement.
{"formula": "InGa5", "space_group": "Cmmm", "property": "Bader charges", "method": {"name": "r²SCAN, with Bader's analysis of the density", "program": "our DFT code", "known_error": "In our tests on over 100 crystals, our DFT code's and VASP's mean charges of an element differed by 0.01 e in the median, and by about 0.3 e at most, in perchlorates, where our DFT code's match a calculation with all the electrons."}, "notes": ["A Bader charge is not an oxidation state: in a salt it's usually smaller, and in an alloy it also counts how the atoms share the space.", "Our own script averages the atoms' charges, and gives any maximum of the density on a bond between two like atoms of a non-metal or metalloid to those atoms.", "Electrons between the atoms, as in an electride, count as an atom's unless the density has a maximum there."], "values": {"mean_charges_e": {"In": 0.19, "Ga": -0.04}, "mean_basin_volumes_Å3": {"In": 21.6, "Ga": 18.9}}, "structure": {"cell": {"a": 4.669, "b": 12.237, "c": 4.068}, "sites": [["In", "2a", 0, 0, 0], ["Ga", "2c", 0.5, 0, 0.5], ["Ga", "4i", 0, 0.3341, 0], ["Ga", "4j", 0, 0.1804, 0.5]], "relaxed_in": "r²SCAN", "starting_structure": "a calculated one from the Alexandria database"}, "ground_state": {"method": "r²SCAN", "program": "our DFT code", "energy_above_hull_meV_per_atom": 134, "magnetic_order": "none"}, "run_times": {"this_property": ["Our DFT code, r²SCAN single point with Bader charges (6 atoms, 768 k-points): 19 s on 4 vCPUs (AMD EPYC)."]}}